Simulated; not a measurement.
{"formula": "Mg5Pt6Cu", "space_group": "Immm", "property": "Bader charges", "method": {"name": "r²SCAN, with Bader's analysis of the density", "program": "our DFT code", "known_error": "In our tests on over 100 crystals, our DFT code's and VASP's mean charges of an element differed by 0.01 e in the median, and by about 0.3 e at most, in perchlorates, where our DFT code's match a calculation with all the electrons."}, "notes": ["Sites are numbered by element in the order of the structure's list, and are given only where an element's atoms differ by 0.05 e or more.", "A Bader charge is not an oxidation state: in a salt it's usually smaller, and in an alloy it also counts how the atoms share the space.", "Our own script averages the atoms' charges, and gives any maximum of the density on a bond between two like atoms of a non-metal or metalloid to those atoms.", "Electrons between the atoms, as in an electride, count as an atom's unless the density has a maximum there.", "The values leave out spin–orbit coupling."], "values": {"mean_charges_e": {"Mg": 1.62, "Pt": -1.39, "Cu": 0.24}, "charges_of_unlike_sites_e": {"Pt1": -1.3, "Pt2": -1.44}, "mean_basin_volumes_Å3": {"Mg": 5.0, "Pt": 24.0, "Cu": 11.6}}, "structure": {"cell": {"a": 4.123, "b": 7.08, "c": 12.387}, "sites": [["Mg", "2a", 0, 0, 0], ["Mg", "4i", 0, 0, 0.3375], ["Mg", "4j", 0.5, 0, 0.1668], ["Pt", "4h", 0, 0.2476, 0.5], ["Pt", "8l", 0, 0.2517, 0.1652], ["Cu", "2d", 0.5, 0, 0.5]], "relaxed_in": "r²SCAN", "starting_structure": "a calculated one from the Alexandria database"}, "ground_state": {"method": "r²SCAN", "program": "our DFT code", "energy_above_hull_meV_per_atom": 6, "magnetic_order": "none"}, "run_times": {"this_property": ["Our DFT code, r²SCAN single point with Bader charges (12 atoms, 480 k-points): 39 s on 4 vCPUs (AMD EPYC)."]}}